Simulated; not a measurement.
{"material": "amorphous SiO₂/largely crystalline HfO₂ with an oxide layer of 50% B and 50% Pa, at 3.6×10¹⁴ cations/cm²", "family": "thinner and thicker dipole layers between amorphous silica and largely crystalline hafnia", "design": {"dopant": "Pa", "codopant": "B", "share": 50, "cations": 4}, "added_cations_1e14_per_cm2": {"B": 1.81, "Pa": 1.81}, "method": "Learned potentials made this structure. NEP89 quenched the two films, and PET-MAD relaxed them, and then, with every mass set to 25 u, melted the middle of the stack at 5000 K, held it at 3200 K for 4.5 ps, cooled it to 1400 K in 9 ps and then to 100 K, and relaxed it. r²SCAN at 500 eV (PAW, Γ point, dipole correction) then relaxed it for up to 12 steps, towards 0.12 eV/Å. Atoms tagged 0 stayed where the potentials put them, and those tagged 2 moved as one body. The undoped stacks' and crystalline oxides' values were calculated beforehand in the DFT code, with the same PAW files. A threshold shift is the vacuum step of a blank, which is the same stack with a layer of HfO₂, less this stack's. The blank's layer has as many cations as this one. What HSE06 adds to the blank is taken from a blank with eight. No cell was tested for whether bonds still join the silica to the hafnia.", "check_against_measurements": "At this dose the method failed its check. With La, Al and Y, mean shifts from the blank were 0.165 V off, where predicting no shift gives 0.166, though the three came out in the measured order. From the stack with no layer, which wasn't the check's zero, they were 0.05 V off. The measured values were interpolated or scaled from other doses, and the other elements and quantities are unchecked at this one. No measured shift was compared for B. No measured shift was compared for Pa.", "limits": "There is no silicon channel, gate metal or fixed charge, and the layer was put at the interface by hand. The potentials have no explicit long-range electrostatics. PET-MAD's energies favour large dipoles more than r²SCAN's do, so it probably exaggerates differences between layers. The slab's free faces can set its gap. The melt's height is fixed by an assumed volume for each oxide, which the added thickness mostly repeats.", "note": "This is one small glass. Its step scatters from glass to glass by 0.6 to 1.2 V, depending on the layer, so only the mean of many is a prediction. A state's shares are as the DFT code divides it among the atoms, and another division would give other shares.", "zero_of_the_shifts": "The blank only adds HfO₂ to HfO₂, which should shift nothing, yet its vacuum step lies 0.21 ± 0.05 V from that of the stack with no layer, for an unknown cause. So the zero of these shifts is unsure by about that much, and those from the blank were mostly more negative than the measured ones.", "threshold_shift_of_all_cells_V": {"mean": -0.231, "standard_error": 0.065, "cells": 126, "mean_from_the_stack_with_no_layer": -0.014}, "r2SCAN": {"vacuum_step_hafnia_less_silica_eV": -1.682, "slab_gap_eV": 3.038, "highest_filled_state_shares": {"Si": 0.01, "O": 0.94, "Hf": 0.03, "Pa": 0.02, "B": 0.0}, "lowest_empty_state_shares": {"Si": 0.0, "O": 0.11, "Hf": 0.01, "Pa": 0.88, "B": 0.0}, "threshold_shift_V": -0.534, "largest_force_left_eV_per_angstrom": 0.498, "dopants": {"B": {"effective_coordination_number": 3.37, "oxygen_bond_angstrom": 1.406, "share_of_its_oxygens_on_Si": 0.86, "share_of_its_oxygens_on_Hf": 0.29}, "Pa": {"effective_coordination_number": 5.22, "oxygen_bond_angstrom": 2.196, "share_of_its_oxygens_on_Si": 0.08, "share_of_its_oxygens_on_Hf": 0.92}}, "Si_O_Si_bridges": 39, "oxygens_on_one_Si": 18, "O_O_bonds": 0}, "structure_from_the_learned_potentials": {"cell_angstrom": [10.5, 10.5, 28.0], "elements": "Si O Si Si Si O O Si O O Si O O O O O Si O Si O O O O Si O Si Si O O O O Si O O O Si Si Si O O O Si Si Si Si O Si O O O O O O Si O O Si O O O O O O O O O Si O O Si O O Hf Hf O O O O Hf O Hf O O O O O O O Hf O O O O Hf Hf O O O Hf Hf O O Hf Hf O O O Hf O O O O O O O Hf Hf O Hf O O O O O O O O Hf O Hf O Hf Hf O O Hf O Hf O Hf O Hf Hf O O O Pa O B B Pa O O O O O", "tags": "000101000001100001110101011000110100001110110110101011000011010011101011212221211122111211212222122122212211221122212211112211121211211221221111111111111111", "positions_angstrom": [[4.517, 4.554, 6.197], [3.075, 4.313, 6.89], [4.161, 9.939, 6.214], [6.62, 0.088, 11.957], [8.043, 7.101, 6.279], [4.163, 0.969, 10.248], [4.951, 3.144, 5.54], [3.866, 0.668, 8.695], [1.1, 3.578, 8.557], [8.564, 9.489, 8.645], [5.426, 1.963, 6.557], [9.325, 0.455, 10.797], [1.382, 7.205, 10.544], [9.339, 2.092, 8.285], [1.422, 2.11, 6.449], [8.844, 5.83, 5.683], [1.598, 0.598, 7.03], [5.358, 9.833, 12.574], [4.741, 2.214, 11.153], [7.119, 9.647, 10.73], [9.036, 8.365, 6.341], [3.815, 7.863, 13.4], [6.899, 2.22, 7.123], [9.445, 4.684, 15.581], [2.257, 0.732, 8.509], [4.698, 5.264, 10.485], [8.673, 9.568, 10.244], [7.51, 6.721, 7.777], [4.508, 1.939, 7.911], [8.569, 0.456, 6.388], [9.779, 10.268, 15.454], [0.115, 7.378, 11.614], [5.689, 4.797, 7.304], [4.814, 3.644, 10.355], [2.621, 10.382, 5.994], [6.006, 6.187, 8.076], [9.541, 4.578, 6.398], [8.461, 1.982, 6.904], [7.344, 8.41, 15.132], [5.894, 5.957, 9.653], [9.53, 8.37, 10.931], [9.264, 9.726, 7.178], [4.313, 6.314, 13.408], [0.339, 3.894, 18.094], [1.624, 3.633, 7.004], [0.136, 10.249, 12.985], [9.451, 0.624, 12.415], [5.227, 0.574, 5.742], [2.837, 10.326, 13.46], [0.638, 4.596, 6.139], [4.838, 5.684, 12.03], [5.017, 7.252, 7.355], [9.798, 3.328, 14.834], [4.159, 9.465, 13.575], [9.304, 4.631, 8.032], [4.519, 5.859, 5.206], [5.155, 7.275, 5.728], [0.322, 10.137, 7.223], [5.431, 6.068, 14.496], [3.82, 2.543, 12.442], [6.736, 7.377, 5.345], [1.932, 8.708, 15.551], [4.384, 8.617, 5.307], [4.37, 9.854, 7.853], [0.727, 7.612, 13.079], [9.875, 3.585, 10.508], [0.187, 4.554, 11.519], [8.979, 3.137, 5.882], [2.849, 5.574, 13.735], [10.008, 3.449, 8.917], [3.377, 6.026, 9.897], [6.926, 1.81, 15.264], [3.645, 2.871, 21.274], [1.946, 1.33, 18.448], [8.888, 1.46, 20.789], [3.647, 1.498, 22.748], [1.898, 3.988, 20.972], [3.525, 3.608, 15.404], [0.146, 2.874, 21.269], [7.16, 2.324, 19.019], [3.793, 4.016, 17.319], [3.598, 5.4, 18.816], [5.394, 1.46, 20.788], [3.643, 6.758, 22.719], [3.659, 2.675, 19.042], [10.496, 2.657, 19.11], [3.582, 0.135, 18.789], [1.9, 9.245, 20.96], [5.242, 6.64, 18.674], [5.769, 10.454, 17.403], [7.146, 4.319, 22.793], [10.372, 5.914, 15.188], [3.642, 4.316, 22.794], [0.149, 8.128, 21.24], [5.394, 5.466, 22.358], [8.894, 3.986, 20.977], [9.602, 2.145, 12.84], [3.652, 9.554, 22.778], [8.898, 0.204, 22.366], [6.751, 6.63, 15.867], [5.394, 3.986, 20.982], [0.148, 4.319, 22.787], [7.148, 8.125, 21.244], [2.652, 3.409, 13.729], [0.145, 6.758, 22.712], [5.391, 6.713, 20.766], [1.201, 2.048, 14.213], [9.096, 0.918, 18.747], [5.403, 9.243, 20.963], [1.898, 6.718, 20.762], [7.922, 0.145, 12.991], [5.305, 2.663, 17.147], [7.143, 1.5, 22.75], [0.15, 9.556, 22.778], [0.148, 1.5, 22.739], [8.842, 7.825, 18.53], [3.65, 8.126, 21.242], [7.143, 6.759, 22.721], [7.235, 3.101, 16.704], [2.288, 6.282, 16.664], [8.437, 6.776, 17.031], [8.648, 1.688, 17.015], [8.89, 6.715, 20.763], [7.152, 9.555, 22.784], [1.712, 3.28, 17.43], [3.611, 7.958, 18.99], [5.292, 7.689, 16.936], [1.897, 5.466, 22.351], [4.773, 9.719, 15.066], [7.143, 2.872, 21.275], [0.4, 0.182, 18.669], [5.304, 1.398, 18.711], [8.895, 5.466, 22.353], [5.827, 5.167, 17.354], [6.961, 7.723, 19.214], [5.401, 0.204, 22.367], [1.902, 1.462, 20.787], [1.905, 6.676, 18.594], [8.898, 9.243, 20.961], [1.901, 0.204, 22.364], [0.66, 3.907, 12.943], [1.208, 10.472, 14.652], [1.545, 6.895, 14.786], [8.418, 9.69, 17.968], [9.856, 5.917, 11.679], [2.373, 0.567, 16.568], [3.879, 9.435, 16.944], [7.798, 4.773, 15.478], [10.466, 2.794, 13.731], [2.128, 6.067, 10.437], [7.758, 10.382, 15.64], [0.299, 7.918, 19.066], [9.538, 4.178, 17.157], [1.671, 4.873, 10.934], [0.579, 5.238, 18.879], [6.204, 1.623, 11.587]]}, "structure_after_r2SCAN": {"cell_angstrom": [10.5, 10.5, 28.0], "elements": "Si O Si Si Si O O Si O O Si O O O O O Si O Si O O O O Si O Si Si O O O O Si O O O Si Si Si O O O Si Si Si Si O Si O O O O O O Si O O Si O O O O O O O O O Si O O Si O O Hf Hf O O O O Hf O Hf O O O O O O O Hf O O O O Hf Hf O O O Hf Hf O O Hf Hf O O O Hf O O O O O O O Hf Hf O Hf O O O O O O O O Hf O Hf O Hf Hf O O Hf O Hf O Hf O Hf Hf O O O Pa O B B Pa O O O O O", "tags": "000101000001100001110101011000110100001110110110101011000011010011101011212221211122111211212222122122212211221122212211112211121211211221221111111111111111", "positions_angstrom": [[4.517, 4.554, 6.197], [3.075, 4.313, 6.89], [4.161, 9.939, 6.214], [6.547, 0.083, 12.039], [8.043, 7.101, 6.279], [4.15, 0.958, 10.256], [4.951, 3.144, 5.54], [3.866, 0.668, 8.695], [1.1, 3.578, 8.557], [8.564, 9.489, 8.645], [5.426, 1.963, 6.557], [9.28, 0.382, 10.845], [1.249, 7.111, 10.526], [9.339, 2.092, 8.285], [1.422, 2.11, 6.449], [8.844, 5.83, 5.683], [1.598, 0.598, 7.03], [5.341, 9.872, 12.802], [4.69, 2.209, 11.176], [7.026, 9.664, 10.773], [9.036, 8.365, 6.341], [3.694, 7.874, 13.137], [6.899, 2.22, 7.123], [9.293, 4.504, 15.672], [2.257, 0.732, 8.509], [4.617, 5.234, 10.473], [8.578, 9.543, 10.25], [7.51, 6.721, 7.777], [4.508, 1.939, 7.911], [8.569, 0.456, 6.388], [9.596, 10.401, 15.52], [-0.057, 7.261, 11.55], [5.689, 4.797, 7.304], [4.788, 3.619, 10.353], [2.621, 10.382, 5.994], [6.006, 6.187, 8.076], [9.541, 4.578, 6.398], [8.461, 1.982, 6.904], [7.218, 8.363, 15.313], [5.813, 5.961, 9.655], [9.375, 8.29, 10.919], [9.264, 9.726, 7.178], [4.191, 6.35, 13.385], [0.044, 3.46, 18.162], [1.624, 3.633, 7.004], [0.033, 10.134, 13.057], [9.387, 0.55, 12.459], [5.227, 0.574, 5.742], [2.802, 10.415, 13.559], [0.638, 4.596, 6.139], [4.675, 5.616, 12.037], [5.017, 7.252, 7.355], [9.652, 3.179, 14.883], [4.02, 9.412, 13.622], [9.304, 4.631, 8.032], [4.519, 5.859, 5.206], [5.155, 7.275, 5.728], [0.322, 10.137, 7.223], [5.319, 6.177, 14.485], [3.74, 2.555, 12.445], [6.736, 7.377, 5.345], [1.724, 8.669, 15.245], [4.384, 8.617, 5.307], [4.37, 9.854, 7.853], [0.477, 7.397, 13.061], [9.885, 3.477, 10.509], [0.102, 4.478, 11.548], [8.979, 3.137, 5.882], [2.758, 5.596, 13.856], [10.008, 3.449, 8.917], [3.266, 5.943, 9.88], [6.596, 1.746, 15.241], [3.355, 2.326, 21.466], [1.631, 0.776, 18.666], [8.599, 0.915, 20.981], [3.358, 0.954, 22.941], [1.608, 3.444, 21.164], [3.285, 3.492, 15.494], [-0.143, 2.329, 21.462], [6.848, 1.743, 19.385], [3.32, 3.373, 17.456], [3.375, 4.994, 18.516], [5.104, 0.915, 20.98], [3.353, 6.213, 22.912], [3.299, 2.14, 19.223], [10.129, 2.322, 19.253], [3.278, -0.406, 18.904], [1.61, 8.7, 21.152], [5.093, 6.186, 18.788], [5.401, 10.154, 17.429], [6.856, 3.774, 22.985], [10.327, 5.684, 15.414], [3.352, 3.771, 22.987], [-0.141, 7.584, 21.433], [5.104, 4.922, 22.55], [8.604, 3.441, 21.17], [9.582, 2.078, 12.834], [3.362, 9.01, 22.971], [8.609, -0.341, 22.558], [6.616, 6.514, 15.968], [5.104, 3.442, 21.175], [-0.142, 3.774, 22.979], [6.859, 7.58, 21.437], [2.558, 3.414, 13.715], [-0.145, 6.214, 22.904], [5.101, 6.169, 20.958], [1.137, 2.051, 14.222], [8.697, 0.698, 18.893], [5.113, 8.698, 21.155], [1.608, 6.173, 20.954], [7.862, 0.114, 13.058], [5.098, 2.435, 17.432], [6.853, 0.956, 22.942], [-0.14, 9.011, 22.971], [-0.142, 0.955, 22.932], [8.574, 7.689, 18.638], [3.36, 7.581, 21.434], [6.853, 6.214, 22.913], [6.905, 3.05, 16.643], [2.064, 6.894, 16.871], [8.33, 6.696, 17.078], [8.141, 1.548, 17.179], [8.6, 6.17, 20.955], [6.862, 9.011, 22.976], [1.342, 2.682, 17.492], [3.427, 7.442, 19.262], [5.111, 7.348, 17.133], [1.607, 4.922, 22.543], [4.482, 9.259, 15.168], [6.853, 2.328, 21.468], [-0.012, -0.202, 18.87], [5.032, 0.952, 18.857], [8.606, 4.922, 22.545], [6.039, 4.932, 17.479], [6.753, 7.294, 19.374], [5.111, -0.34, 22.559], [1.612, 0.917, 20.979], [1.668, 6.408, 18.763], [8.608, 8.699, 21.153], [1.611, -0.34, 22.557], [0.52, 3.929, 13.032], [1.076, 10.481, 14.706], [1.31, 6.822, 14.779], [8.057, 9.51, 18.022], [9.694, 5.8, 11.556], [2.113, 0.213, 16.734], [3.553, 8.958, 17.014], [7.676, 4.695, 15.446], [10.378, 2.744, 13.772], [2.038, 5.994, 10.462], [7.566, 10.342, 15.682], [-0.012, 7.478, 19.263], [9.272, 3.893, 17.223], [1.619, 4.823, 11.057], [0.564, 4.8, 18.79], [6.137, 1.615, 11.66]]}, "run_times": ["melt and quench of 2 cells with the learned potential PET-MAD, 64 runs (156 atoms): 2,902 to 4,770 s each on 4 vCPUs (AMD EPYC).", "r²SCAN relaxation, 127 runs (156 atoms): 248 to 3,036 s each on 16 vCPUs (AMD EPYC, Intel Xeon).", "HSE06 single point, 4 runs (156 atoms): 382 to 562 s each on 16 vCPUs (AMD EPYC)."]}